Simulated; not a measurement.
{"material": "amorphous SiO₂/largely crystalline HfO₂ with an oxide layer of 50% Ca and 50% Nb, at 3.6×10¹⁴ cations/cm²", "family": "thinner and thicker dipole layers between amorphous silica and largely crystalline hafnia", "design": {"dopant": "Ca", "codopant": "Nb", "share": 50, "cations": 4}, "added_cations_1e14_per_cm2": {"Ca": 1.81, "Nb": 1.81}, "method": "Learned potentials made this structure. NEP89 quenched the two films, and PET-MAD relaxed them, and then, with every mass set to 25 u, melted the middle of the stack at 5000 K, held it at 3200 K for 4.5 ps, cooled it to 1400 K in 9 ps and then to 100 K, and relaxed it. r²SCAN at 500 eV (PAW, Γ point, dipole correction) then relaxed it for up to 12 steps, towards 0.12 eV/Å. Atoms tagged 0 stayed where the potentials put them, and those tagged 2 moved as one body. The undoped stacks' and crystalline oxides' values were calculated beforehand in the DFT code, with the same PAW files. A threshold shift is the vacuum step of a blank, which is the same stack with a layer of HfO₂, less this stack's. The blank's layer has as many cations as this one. What HSE06 adds to the blank is taken from a blank with eight. No cell was tested for whether bonds still join the silica to the hafnia.", "check_against_measurements": "At this dose the method failed its check. With La, Al and Y, mean shifts from the blank were 0.165 V off, where predicting no shift gives 0.166, though the three came out in the measured order. From the stack with no layer, which wasn't the check's zero, they were 0.05 V off. The measured values were interpolated or scaled from other doses, and the other elements and quantities are unchecked at this one. No measured shift was compared for Ca. No measured shift was compared for Nb.", "limits": "There is no silicon channel, gate metal or fixed charge, and the layer was put at the interface by hand. The potentials have no explicit long-range electrostatics. PET-MAD's energies favour large dipoles more than r²SCAN's do, so it probably exaggerates differences between layers. The slab's free faces can set its gap. The melt's height is fixed by an assumed volume for each oxide, which the added thickness mostly repeats.", "note": "This is one small glass. Its step scatters from glass to glass by 0.6 to 1.2 V, depending on the layer, so only the mean of many is a prediction. A state's shares are as the DFT code divides it among the atoms, and another division would give other shares.", "zero_of_the_shifts": "The blank only adds HfO₂ to HfO₂, which should shift nothing, yet its vacuum step lies 0.21 ± 0.05 V from that of the stack with no layer, for an unknown cause. So the zero of these shifts is unsure by about that much, and those from the blank were mostly more negative than the measured ones.", "threshold_shift_of_all_cells_V": {"mean": -0.224, "standard_error": 0.067, "cells": 128, "mean_from_the_stack_with_no_layer": -0.011}, "r2SCAN": {"vacuum_step_hafnia_less_silica_eV": -1.22, "slab_gap_eV": 3.072, "highest_filled_state_shares": {"Si": 0.05, "O": 0.94, "Hf": 0.0, "Nb": 0.0, "Ca": 0.01}, "lowest_empty_state_shares": {"Si": 0.01, "O": 0.34, "Hf": 0.01, "Nb": 0.63, "Ca": 0.01}, "threshold_shift_V": 0.039, "largest_force_left_eV_per_angstrom": 0.095, "dopants": {"Ca": {"effective_coordination_number": 5.09, "oxygen_bond_angstrom": 2.441, "share_of_its_oxygens_on_Si": 0.5, "share_of_its_oxygens_on_Hf": 0.67}, "Nb": {"effective_coordination_number": 4.7, "oxygen_bond_angstrom": 1.914, "share_of_its_oxygens_on_Si": 0.7, "share_of_its_oxygens_on_Hf": 0.4}}, "Si_O_Si_bridges": 43, "oxygens_on_one_Si": 10, "O_O_bonds": 0}, "structure_from_the_learned_potentials": {"cell_angstrom": [10.5, 10.5, 28.0], "elements": "Si Si O O O Si O Si Si O O Si O O Si O O O O O O Si O O Si Si Si Si O O O Si O O O O Si O Si O O O O O Si O O O Si O O Si O Si O O Si O O O Si O Si O O O O O Si O Si O O O O Hf O Hf O Hf O O Hf O Hf Hf O O Hf O O O Hf O Hf O Hf O O O Hf O Hf O Hf Hf O Hf O O O O O O O O O O O O Hf O O O O Hf Hf O O Hf O O O Hf Hf Hf O Hf O O Hf O O O O O Nb Nb O O O O Ca O Ca", "tags": "01101100010001111011011010111101100111011111110010010011101000001100010021211111222212222112121221111122111221211121212122121212122221222111221111111111111", "positions_angstrom": [[5.265, 9.789, 6.433], [7.564, 5.769, 9.51], [1.743, 5.433, 13.944], [4.364, 3.748, 6.838], [8.641, 5.26, 10.616], [1.512, 4.348, 12.755], [2.082, 4.79, 7.489], [4.171, 7.804, 8.447], [0.012, 1.104, 7.16], [3.404, 9.504, 12.1], [4.382, 6.175, 8.166], [0.307, 8.926, 6.169], [2.952, 1.602, 7.643], [6.38, 2.932, 15.091], [9.674, 9.579, 11.09], [7.837, 2.026, 12.908], [5.086, 4.79, 13.494], [5.263, 8.869, 7.811], [9.644, 2.891, 11.071], [8.879, 0.463, 10.888], [6.665, 4.502, 8.959], [3.552, 7.962, 11.585], [1.789, 2.934, 9.369], [0.81, 10.486, 6.272], [1.759, 7.052, 13.795], [8.231, 9.89, 6.406], [9.932, 8.881, 13.901], [6.356, 7.376, 11.886], [5.088, 3.897, 10.984], [8.717, 8.695, 14.985], [0.596, 0.721, 8.658], [8.386, 1.926, 11.363], [2.114, 0.983, 12.97], [3.448, 6.298, 5.797], [4.139, 8.991, 5.507], [7.207, 6.978, 13.214], [2.204, 0.04, 11.68], [7.178, 2.361, 10.436], [2.056, 1.378, 8.976], [2.263, 7.26, 12.243], [9.371, 8.448, 9.97], [2.005, 1.89, 15.512], [6.709, 6.857, 10.39], [7.523, 1.847, 17.113], [9.999, 4.383, 10.547], [5.056, 2.172, 12.995], [1.498, 8.148, 5.378], [10.365, 4.466, 8.965], [6.469, 1.945, 13.836], [6.758, 9.815, 5.747], [2.825, 8.132, 7.588], [6.033, 3.302, 9.848], [8.307, 6.558, 8.258], [2.994, 7.885, 5.98], [3.761, 8.032, 9.98], [2.707, 0.658, 10.253], [4.532, 3.709, 12.513], [8.932, 0.849, 6.797], [0.767, 9.808, 11.342], [9.318, 9.075, 5.479], [3.603, 5.219, 7.058], [0.397, 2.699, 7.05], [4.455, 2.186, 7.445], [5.073, 0.924, 6.608], [2.914, 3.684, 12.346], [0.693, 4.952, 11.477], [5.297, 2.321, 8.844], [10.45, 8.149, 7.587], [1.056, 3.74, 8.158], [4.786, 7.112, 12.134], [9.045, 8.014, 8.416], [8.076, 9.159, 7.838], [2.26, 5.394, 22.563], [6.434, 9.022, 12.133], [9.256, 5.394, 22.559], [9.206, 8.24, 17.232], [9.233, 6.805, 18.698], [4.037, 5.694, 18.49], [0.204, 7.51, 13.779], [7.522, 0.424, 18.509], [9.249, 2.584, 22.619], [2.254, 0.143, 22.569], [0.507, 1.435, 22.197], [0.511, 0.182, 20.613], [9.162, 3.066, 17.195], [9.262, 9.273, 21.099], [9.26, 0.145, 22.57], [0.506, 2.908, 20.81], [4.008, 6.684, 22.195], [0.188, 10.248, 14.203], [4.071, 7.081, 16.984], [5.757, 7.833, 22.622], [7.497, 5.689, 18.492], [5.753, 0.143, 22.555], [2.235, 8.13, 17.027], [7.515, 0.176, 20.613], [2.258, 4.021, 21.092], [9.229, 4.282, 18.925], [2.337, 4.254, 18.931], [2.149, 1.519, 18.386], [5.824, 2.955, 17.216], [2.301, 9.478, 18.908], [9.253, 4.019, 21.093], [7.494, 5.43, 20.613], [0.489, 5.623, 18.424], [4.004, 0.389, 18.42], [0.484, 9.509, 16.942], [5.751, 4.023, 21.096], [2.26, 2.586, 22.62], [7.55, 4.396, 16.895], [2.258, 7.836, 22.621], [3.944, 9.631, 16.824], [0.404, 6.992, 16.854], [5.662, 9.524, 18.926], [7.512, 8.154, 20.81], [6.354, 0.345, 14.268], [5.753, 5.391, 22.574], [9.27, 9.495, 18.946], [3.996, 0.174, 20.608], [9.537, 1.527, 18.461], [5.758, 9.265, 21.092], [5.75, 2.584, 22.62], [2.215, 6.746, 18.589], [4.009, 8.15, 20.802], [7.466, 9.544, 17.1], [4.003, 1.434, 22.189], [2.468, 3.115, 17.189], [4.005, 2.898, 20.794], [5.802, 4.261, 18.896], [7.507, 6.683, 22.197], [0.511, 8.154, 20.8], [0.512, 5.431, 20.608], [7.5, 2.904, 20.8], [0.564, 0.201, 18.536], [0.51, 6.687, 22.191], [2.259, 9.272, 21.094], [4.012, 5.427, 20.611], [5.734, 8.258, 17.28], [9.756, 2.099, 15.495], [2.442, 7.911, 14.967], [7.503, 1.437, 22.191], [9.263, 7.834, 22.622], [4.092, 4.331, 16.943], [5.724, 1.522, 18.742], [9.059, 9.077, 12.536], [5.786, 6.82, 18.782], [0.618, 1.628, 14.353], [6.996, 9.001, 13.976], [5.775, 8.318, 15.081], [4.175, 1.788, 16.8], [7.437, 7.029, 16.858], [0.522, 3.213, 13.36], [3.82, 0.455, 14.75], [0.58, 4.031, 17.036], [6.531, 5.462, 14.867]]}, "structure_after_r2SCAN": {"cell_angstrom": [10.5, 10.5, 28.0], "elements": "Si Si O O O Si O Si Si O O Si O O Si O O O O O O Si O O Si Si Si Si O O O Si O O O O Si O Si O O O O O Si O O O Si O O Si O Si O O Si O O O Si O Si O O O O O Si O Si O O O O Hf O Hf O Hf O O Hf O Hf Hf O O Hf O O O Hf O Hf O Hf O O O Hf O Hf O Hf Hf O Hf O O O O O O O O O O O O Hf O O O O Hf Hf O O Hf O O O Hf Hf Hf O Hf O O Hf O O O O O Nb Nb O O O O Ca O Ca", "tags": "01101100010001111011011010111101100111011111110010010011101000001100010021211111222212222112121221111122111221211121212122121212122221222111221111111111111", "positions_angstrom": [[5.265, 9.789, 6.433], [7.614, 5.724, 9.502], [2.094, 5.285, 13.879], [4.364, 3.748, 6.838], [8.686, 5.202, 10.625], [1.694, 4.202, 12.735], [2.082, 4.79, 7.489], [4.171, 7.804, 8.447], [0.012, 1.104, 7.16], [3.429, 9.48, 12.128], [4.382, 6.175, 8.166], [0.307, 8.926, 6.169], [2.952, 1.602, 7.643], [6.538, 2.541, 15.03], [9.797, 9.429, 11.067], [7.826, 1.84, 12.752], [5.22, 4.541, 13.548], [5.263, 8.869, 7.811], [9.716, 2.836, 11.109], [9.072, 0.349, 10.897], [6.665, 4.502, 8.959], [3.646, 7.929, 11.585], [1.784, 2.924, 9.381], [0.81, 10.486, 6.272], [2.007, 6.88, 13.758], [8.231, 9.89, 6.406], [10.23, 8.661, 13.895], [6.464, 7.276, 11.882], [5.376, 3.75, 11.065], [8.999, 8.469, 14.96], [0.596, 0.721, 8.658], [8.484, 1.804, 11.262], [1.828, 1.048, 12.488], [3.448, 6.298, 5.797], [4.139, 8.991, 5.507], [7.34, 6.779, 13.166], [2.225, -0.095, 11.472], [7.39, 2.23, 10.185], [2.056, 1.378, 8.976], [2.365, 7.187, 12.188], [9.337, 8.336, 9.98], [2.344, 1.396, 15.329], [6.728, 6.777, 10.377], [7.803, 1.215, 16.98], [10.058, 4.329, 10.572], [5.114, 1.928, 12.921], [1.498, 8.148, 5.378], [10.365, 4.466, 8.965], [6.51, 1.622, 13.722], [6.758, 9.815, 5.747], [2.825, 8.132, 7.588], [6.178, 3.213, 9.808], [8.307, 6.558, 8.258], [2.994, 7.885, 5.98], [3.834, 8.038, 9.991], [2.811, 0.518, 10.091], [4.672, 3.499, 12.516], [8.932, 0.849, 6.797], [0.914, 9.506, 11.101], [9.318, 9.075, 5.479], [3.603, 5.219, 7.058], [0.397, 2.699, 7.05], [4.455, 2.186, 7.445], [5.073, 0.924, 6.608], [3.069, 3.546, 12.219], [0.78, 4.826, 11.517], [5.297, 2.321, 8.844], [10.45, 8.149, 7.587], [1.056, 3.74, 8.158], [4.883, 7.122, 12.188], [9.045, 8.014, 8.416], [8.076, 9.159, 7.838], [2.583, 4.711, 22.466], [6.692, 8.886, 12.134], [9.579, 4.711, 22.463], [9.531, 7.617, 17.144], [9.548, 6.154, 18.571], [4.351, 5.038, 18.393], [0.425, 7.237, 13.85], [7.847, -0.181, 18.426], [9.572, 1.901, 22.522], [2.578, -0.54, 22.472], [0.83, 0.752, 22.1], [0.834, -0.501, 20.517], [9.447, 2.43, 17.054], [9.586, 8.59, 21.003], [9.584, -0.538, 22.474], [0.829, 2.225, 20.714], [4.331, 6.0, 22.098], [0.662, 9.919, 14.134], [4.366, 6.444, 16.879], [6.08, 7.15, 22.526], [7.821, 5.045, 18.39], [6.076, -0.54, 22.459], [2.548, 7.512, 17.046], [7.839, -0.507, 20.516], [2.582, 3.338, 20.995], [9.547, 3.623, 18.828], [2.65, 3.586, 18.84], [2.446, 0.85, 18.284], [6.113, 2.334, 17.11], [2.583, 8.797, 18.825], [9.576, 3.336, 20.997], [7.817, 4.747, 20.516], [0.812, 4.946, 18.326], [4.336, -0.222, 18.385], [0.784, 8.879, 16.854], [6.074, 3.34, 20.999], [2.583, 1.902, 22.523], [7.889, 3.785, 16.798], [2.581, 7.153, 22.524], [4.249, 8.979, 16.855], [0.763, 6.357, 16.781], [5.968, 8.874, 18.86], [7.835, 7.471, 20.714], [6.499, 0.034, 14.185], [6.076, 4.708, 22.477], [9.604, 8.831, 18.859], [4.319, -0.509, 20.511], [9.836, 0.866, 18.307], [6.082, 8.582, 20.995], [6.074, 1.901, 22.523], [2.539, 6.078, 18.541], [4.332, 7.467, 20.706], [7.771, 8.907, 17.08], [4.326, 0.751, 22.092], [2.785, 2.451, 17.089], [4.328, 2.215, 20.698], [6.127, 3.614, 18.797], [7.83, 6.0, 22.1], [0.834, 7.471, 20.704], [0.835, 4.748, 20.511], [7.824, 2.221, 20.704], [0.863, -0.444, 18.453], [0.834, 6.004, 22.094], [2.583, 8.588, 20.997], [4.335, 4.744, 20.515], [6.04, 7.64, 17.216], [9.902, 1.613, 15.264], [2.777, 7.737, 14.89], [7.826, 0.754, 22.094], [9.586, 7.15, 22.526], [4.381, 3.688, 16.862], [6.054, 0.885, 18.668], [9.32, 8.916, 12.557], [6.109, 6.169, 18.668], [0.907, 1.391, 14.201], [7.269, 8.733, 13.985], [5.995, 8.069, 15.059], [4.474, 1.128, 16.748], [7.743, 6.418, 16.701], [0.755, 3.165, 13.546], [4.023, -0.577, 14.813], [0.892, 3.37, 16.942], [6.877, 4.972, 14.778]]}, "run_times": ["melt and quench of 2 cells with the learned potential PET-MAD, 64 runs (155 atoms): 2,238 to 5,243 s each on 4 vCPUs (AMD EPYC, Intel Xeon).", "r²SCAN relaxation, 128 runs (155 atoms): 98 to 640 s each on 16 vCPUs (AMD EPYC, Intel Xeon).", "HSE06 single point, 4 runs (155 atoms): 400 to 647 s each on 16 vCPUs (AMD EPYC)."]}